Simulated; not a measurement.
{"formula": "MnPt2Se6", "space_group": "C2/m", "property": "band gap", "method": {"name": "HSE06, without phonons or spin–orbit coupling, but for the values that name the coupling", "program": "dft", "known_error": "In our tests on 44 magnetic insulators of 3d metals, HSE06 missed the measured gap, mostly an edge of absorption, by 0.7 eV on average, and was usually too wide."}, "notes": ["Whether the gap is direct is judged in the zone of the magnetic cell, which is twice as large as the crystal's primitive cell and folds its bands.", "HSE06 can hold up moments and open a false gap in a compound that is really a metal, as many with one d electron or a mixed valence are.", "That is with the moments along c, and is only an estimate, since a magnet's band edges may be other states in the two methods.", "The remaining notes are on the crystal's structure and ground state.", "r²SCAN+rVV10 can choose the wrong magnetic order, or give one to a crystal that really has none."], "caution": "The crystal's structure or ground state is in some doubt; see the notes after the results.", "structure": {"cell": {"a": 15.724, "b": 3.65, "c": 7.182, "beta": 102.51}, "sites": [["Mn", "2a", 0, 0, 0], ["Pt", "4i", 0.3346, 0, 0.6686], ["Se", "4i", 0.1618, 0, 0.0905], ["Se", "4i", 0.1719, 0, 0.5721], ["Se", "4i", 0.4985, 0, 0.7618]], "relaxed_in": "r²SCAN+rVV10", "starting_structure": "a calculated one from the Alexandria database"}, "values": {"band_gap_eV": 0.4, "gap_type": "direct", "least_direct_gap_eV": 0.4, "band_gap_with_spin_orbit_eV": 0.33}, "ground_state": {"method": "r²SCAN+rVV10", "program": "dft", "energy_above_hull_meV_per_atom": 23, "band_gap_eV": 0.26, "band_gap_with_spin_orbit_eV": 0.19, "magnetic_order": "antiferromagnetic"}, "notes_on_the_results": {"notes": ["The gap with spin–orbit coupling is HSE06's, less the 0.07 eV that the coupling takes from the gap in r²SCAN+rVV10 on this structure.", "The coupling changes the ground state's gap by at most a third, and on average narrows its direct gaps by under a third of the least one, so the bands are taken not to be inverted by it.", "The remaining notes are on the crystal's structure and ground state.", "The ground state's band edges weren't searched for again with spin–orbit coupling, so its gap with that may be too wide.", "Calculated moments can open a gap as narrow as this crystal's in one that is really a metal, as r²SCAN's do in TaSe₂, though a real gap may also be wider."]}, "run_times": {"this_property": ["HSE06 single point with band energies, 2 runs (18 atoms, 24 k-points, spin-polarised): 99 s (bands at 5 k-points) and 4.0 min (bands at 8 k-points) on 16 vCPUs.", "PBEsol+U single point, 6 runs (18 atoms, 12 k-points, spin-polarised): 8 to 30 s each on 4 vCPUs, summing to 98 s.", "PBEsol+U search for the lowest filling of the orbitals (18 atoms, 12 k-points, spin-polarised, light settings): 10 s on 4 vCPUs (Intel Xeon 6975P-C).", "HSE06 single point with band energies (18 atoms, 24 k-points, bands at 8 k-points, spin-polarised): 13 min on 16 vCPUs (AMD EPYC).", "Together these used 5.1 vCPU-hours."]}}